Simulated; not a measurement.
{"formula": "Sc2ZnN", "space_group": "Cmcm", "property": "electric field gradients and quadrupole couplings", "method": {"name": "r²SCAN", "program": "dft", "known_error": "In our tests on 74 crystals, 83 quadrupole couplings of various elements lay typically 10% from the measured ones, and within 25% four times in five, though small ones can be far off."}, "notes": ["The gradients are for atoms at rest. Vzz is the tensor's principal value of largest size. A coupling is the size of eQVzz/h, for the isotope's tabulated quadrupole moment Q (Stone, IAEA, INDC(NDS)-0833, 2021). A site's number counts its element's sites in the structure's order."], "caution": "Some of these results are doubtful; see the notes after them.", "structure": {"cell": {"a": 3.181, "b": 17.016, "c": 4.449}, "sites": [["Sc", "4c", 0, 0.1076, 0.25], ["Sc", "4c", 0, 0.2903, 0.25], ["Zn", "4c", 0, 0.4604, 0.25], ["N", "4c", 0, 0.7007, 0.25]], "relaxed_in": "r²SCAN", "starting_structure": "a calculated one from the Alexandria database"}, "values": {"sites": {"Sc1": {"Vzz_1e21_V_per_m2": 3.48, "asymmetry": 0.86, "Vzz_axis": "along c", "isotope": "45Sc", "quadrupole_coupling_size_MHz": 18.5, "highest_NQR_line_MHz": 3.66}, "Sc2": {"Vzz_1e21_V_per_m2": 3.52, "asymmetry": 0.94, "Vzz_axis": "along a", "isotope": "45Sc", "quadrupole_coupling_size_MHz": 18.7, "highest_NQR_line_MHz": 3.63}, "Zn": {"Vzz_1e21_V_per_m2": 6.9, "asymmetry": 0.0, "isotope": "67Zn", "quadrupole_coupling_size_MHz": 20.4, "highest_NQR_line_MHz": 6.11}, "N": {"Vzz_1e21_V_per_m2": 0.44, "asymmetry": 0.27, "isotope": "14N", "quadrupole_coupling_size_MHz": 0.218, "highest_NQR_line_MHz": 0.178}}}, "ground_state": {"method": "r²SCAN", "program": "dft", "energy_above_hull_meV_per_atom": 56, "magnetic_order": "none"}, "notes_on_the_results": {"notes": ["At Zn and N, a coarser mesh of k-points may change the gradient by up to a quarter, or by 0.04 × 10²¹ V/m² where it is small.", "Where the asymmetry is near 1, Vzz's sign and axis say little."]}, "run_times": {"this_property": ["r²SCAN single point with electric field gradients, 2 runs (8 atoms): 10 s (1,620 k-points) and 18 s (3,240 k-points) on 16 vCPUs (AMD EPYC)."]}}